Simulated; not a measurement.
{"formula": "Sc5ZrAl2", "space_group": "Pbam", "property": "altermagnetism and spin splitting", "method": {"name": "r²SCAN", "program": "dft", "known_error": "Its classing of a given order agreed with a second analysis for all 137 antiferromagnets in our tests, so it is as sure as the calculated order and structure."}, "caution": "The crystal's structure or ground state is in some doubt; see the notes after the results.", "structure": {"cell": {"a": 6.265, "b": 12.537, "c": 4.399}, "sites": [["Sc", "2a", 0, 0, 0], ["Sc", "4g", 0.0055, 0.251, 0], ["Sc", "4h", 0.2462, 0.3792, 0.5], ["Zr", "2c", 0, 0.5, 0], ["Al", "4h", 0.2473, 0.6251, 0.5]], "relaxed_in": "r²SCAN", "starting_structure": "a calculated one from the Alexandria database"}, "values": {"is_altermagnet": false, "largest_spin_moment_within_a_sphere_μB": 0.41, "best_other_order_less_best_altermagnet_meV_per_magnetic_atom": -20}, "ground_state": {"method": "r²SCAN", "program": "dft", "energy_above_hull_meV_per_atom": 42, "magnetic_order": "antiferromagnetic", "kind_of_order_is_decided_in_this_method": false}, "notes_on_the_results": {"notes": ["In the calculated order, spins are parallel out to 4.32 Å, and opposed in 2/3 of the Sc3–Sc3 pairs at 4.40 Å and in none at 4.51 Å. An element's sites are numbered as they come in the structure. The real crystal's pattern can be another.", "It isn't an altermagnet, since a translation takes one spin's atoms to the other's, which makes the two spins' bands the same at every k-point. Of the orders that were searched, the best altermagnet lies 20 meV per magnetic atom higher. That compares the best order of each sort on the structure and k-points of the search's rougher runs, and so leaves out what each gains by relaxing.", "The remaining notes are on the crystal's structure and ground state.", "The magnetic order is undecided, since the lowest states are too close to rank with confidence. DFT often gives a metal weak moments that the real one lacks, so this one's may not be real."]}}